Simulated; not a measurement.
{"title": "A matched pair for the selective deposition of Ru: Ru(EtCp)₂, with BuSH as the inhibitor, on Ru(0001) and on chlorinated HfO₂", "precursor": "Ru(EtCp)₂ [bis(ethylcyclopentadienyl)ruthenium]", "inhibitor": "BuSH [butanethiol]", "co-reactant": "H₂ [hydrogen]", "series": ["Selective deposition: Ru(EtCp)₂ [bis(ethylcyclopentadienyl)ruthenium], after BuSH [butanethiol], on two surfaces. The first is bare Ru(0001), and the second is each member in turn"], "method": "Plane-wave PAW DFT, on periodic slabs. Learned potentials quenched any glass and proposed the poses and paths, and r²SCAN+rVV10 refined the lowest, so it gives the structures, bond lengths and charges. The other functionals' energies are single points on those structures, with hybrids only where the slab has a gap. A lower pose or path may exist, and only a few sorts of first reaction were searched. On a layer those were up to three sorts at what is left of the surface, and one attack on the inhibitor.", "known_errors": "Such calculations failed our test of whether they predict a measured selectivity. A kinetic rule, which we fixed beforehand, turned their energies into a call of growth on one surface, on the other, or with no selectivity. It was right for 22 of 50 published cases (44%), where always saying “no selectivity” is right for 25. Of the 25 selective cases it got 6 and had 3 backwards, and it called 9 of the other 25 selective. Where all the functionals agreed it was right for 19 of 38. On 24 further cases it got 11, as does that same guess. This tests the slabs, the energies and that rule together, and says nothing of any one energy's accuracy. The simpler comparisons of rates that are given here weren't tested themselves, and neither they nor the methods' agreement should be read as a forecast of whether or where a film grows. Each surface is one small, ideal patch, which is taken to stay as it is. A rate is that of the most reactive site that was found, however scarce, so a face with few such sites can seem as reactive as one with many. Steps, grain boundaries, dirt, later reactions, the precursor's decomposition in the gas and the growth of nuclei are left out, so a ratio of first steps' rates isn't a film's selectivity. This method's transition states missed our check against measurements: r²SCAN+rVV10 put 18 of 19, mostly of small molecules on silicon and metals, lower against the gas than experiments do, and was off by 0.38 eV on average (76% of their mean size, or 3.7 decades in a rate at 250 °C), and rev-vdW-DF2 by 0.30 eV (59%). A second check judged r²SCAN+rVV10's mean errors by pass marks that we fixed beforehand. Its measurements are mostly of small molecules, and its desorptions mostly of weakly bound ones, near 200 K. The 55 free-energy barriers to desorption from metals were 22% off, mostly too high, which passes, but is no better than guessing one value for all (rev-vdW-DF2 was 30% off, mostly too low, and misses). Without Au and Ag r²SCAN+rVV10's error is 32%, which would miss. The 31 on bare oxides and graphite were 18% off, which passes (rev-vdW-DF2 was 29% off, and misses). The 20 prefactors of desorption were 1.5 decades off, mostly too high, which only just passes, but is no better than guessing one value for all. The 16 free-energy barriers to a first reaction on metals were 26% off, mostly too low, which misses (rev-vdW-DF2 was 26% off, mostly too low, and misses). The 14 free-energy barriers to a layer's decomposition on metals were 51% off, mostly too high, which misses, and is no better than guessing one value for all (rev-vdW-DF2 was 50% off, and misses). The worst was four times too high, in a perfect layer that left its fragments no free site, and 3 more layers gave no value. The 10 chances that a precursor reacts at a collision were 4.2 decades off, too high in 8, which misses, and is no better than guessing one value for all (rev-vdW-DF2 was 4.0 decades off, too high in 8, and misses). About half of those references are our estimates from the dose that saturates a face, whereas the calculation is for its best site. The 12 chances that H₂ or CH₄ reacts at a collision with a metal were 1.6 decades off, too high in 12, which passes (rev-vdW-DF2 was 1.0 decades off, too high in 10, and passes). The 43 full layers' densities were 27% off, which misses. On metals the outcome was right for 42 of 43 molecules that react on heating, and 18 of 27 that leave whole, which misses. Another 5 of its slowest cases hadn't ended. No rate was checked for a precursor of Mo, Ru or Hf, on a native oxide, or for any precursor on a layer.", "definitions": "Energies are electronic ones, in eV, with no zero-point term. A binding energy, a top and a reaction energy count from the surface and the molecule apart, and are negative where they lie lower. A reaction's top is its highest saddle, or what stands in for one, and its products may lie higher still. Its barrier is that top above the whole molecule's bound state, as it's given. No barrier was searched between that state and the gas or a path's start, so the desorption barrier is taken as the binding's size. A reaction's values are those of the site where its path was followed, and its product may lie lower at another. A table of the fastest reaction's rates takes each method's own fastest at each temperature. But on a layer each reaction's way in from the gas was followed too, and gives the top where it's the harder step. A layer's loss counts from the intact layer, with any co-reactant apart. It's that of one of the better-held molecules, so a weaker one may go sooner, and the last ones later. A method that has no value for it is given r²SCAN+rVV10's in the fates. Those and the uptakes are a freshly dosed layer's, before any co-reactant. A star marks what is bound to the surface, and ·H a molecule or ligand that has taken up a hydrogen.", "rates": {"about": "Rates are by transition-state theory, from each named method's energies on r²SCAN+rVV10's structures, with a value for each temperature. The spread is the range of the methods' logarithms. rev-vdW-DF2 and optB88-vdW are close kin, so their agreement shows little. Gases are ideal, with their translation, rigid rotation, symmetry number and spin. Calculated vibrations are r²SCAN+rVV10's harmonic ones, of the whole molecule and of the surface's light atoms that it engages. A small imaginary one counts as real, and any under 50 cm⁻¹ is raised to that. Estimated vibrations come from a rule of ours, which turns a gas's rigid motions into soft vibrations and is fitted to calculated ones, so their prefactors are only typical ones. On 919 calculated states, most of them outside that fit, it misses the free energy's thermal part by 12% on average (about 13-fold in a rate at 280 °C), and by far more with bulky ligands, so it's shifted to match a like calculated state where there is one. For a bulky precursor that is bonded or reacting on an insulator's layer, that shift instead comes from fits of ours to how tightly its structure is held, made on about 4,000 calculated states. With each face left out in turn, they miss those states' thermal part by 5% on average (about threefold in a rate at 250 °C). They're less sure in the most crowded states, and at a top that is no saddle. On a conductor's layer the same fits are used, and are less sure, since they were made on insulators. They're corrected there by half of their mean miss on the clean face, for that precursor or else for others. Every site is taken to cover 0.2 nm², to match the calculated one, to ignore its neighbours and to trap each molecule that strikes it while it's empty. Desorption follows from that by detailed balance. “At once” marks a constant over kT/h, about 10¹³ s⁻¹, where this theory fails and no spread is given. A reaction's rate is how fast an unreacted site is converted for good, if that were its only reaction. A product can fall back until its by-product leaves, or until a further step uses it up, which is assumed to take a second. Only the time that a site spends unreacted is counted, so a rate can exceed that step's. A layer's group that leaves as a molecule counts as lost only once it's in the gas. An H atom that splits off an arriving molecule on a metal is assumed not to return. The rate includes the wait for a molecule, so it can't exceed the collisions, and methods that all reach that limit may still differ on the barrier. Tunnelling, other conformers and a weakly bound molecule's free gliding are left out, so the spread isn't the whole error. These are single steps on an ideal face, and not rates of growth.", "celsius": [150, 250, 350], "pressures_Pa": {"precursor": 10, "inhibitor": 100, "co-reactant": 100}}, "surfaces": {"Ru(0001)": {"is": "bare Ru(0001)", "work_function_eV": {"r²SCAN+rVV10": 5.15}}, "chlorinated HfO₂": {"is": "chlorinated monoclinic HfO₂(-111), with 2.3 terminal Cl and 6.9 bridging Cl per nm²", "note": "Its Cl are crowded, as close as about 3 Å, so taking one off also releases strain.", "slab's_band_edges_from_the_vacuum_eV": {"r²SCAN+rVV10": {"highest_filled": -7.85, "lowest_empty": -4.2}, "HSE06-D3(BJ)": {"highest_filled": -8.45, "lowest_empty": -3.81}}}}, "precursor_on_the_clean_surfaces": {"Ru(0001)": {"cell": "1.01 nm², 64 atoms before the gas, 3×3 k-points and 510 eV", "doubts": ["Some of these results are doubtful; see the notes after them."], "whole_molecule": {"held_by": "3 bonds between its Ru and the face's Ru and 5 bonds between its C and the face's Ru", "shortest_distances_Å": {"its Ru to the face's Ru": 2.56, "its C to the face's Ru": 2.14}, "its_most_stretched_bond": "Ru–C, by 114%", "bader_charge_of_the_bound_molecule_e": -0.38, "binding_energy_eV": {"r²SCAN+rVV10": -3.15, "rev-vdW-DF2": -2.7, "optB88-vdW": -2.62, "spread": "0.53 eV (17%)"}, "vibrations": "calculated", "desorption": {"log10_prefactor_per_second_at_250_C": 18.1, "log10_rate_constant_per_second": {"r²SCAN+rVV10": [-20.3, -13.0, -8.0], "rev-vdW-DF2": [-15.0, -8.6, -4.3], "optB88-vdW": [-14.0, -7.9, -3.7], "spread": [6.3, 5.1, 4.3]}}}, "fastest_reaction_by_r²SCAN+rVV10_at_250_C": {"equation": "Ru(EtCp)₂ → C₁₄H₁₇Ru* + H*, by C–H scission", "doubts": ["Its top is the highest structure on the lowest way through all that DFT's search calculated, and may be no true saddle.", "Some of these results are doubtful; see the notes after them."], "sort": "scission of one of its C–H bonds", "lengths_at_its_top_Å": {"C–H, parting": 1.44}, "bader_charge_of_the_gas's_atoms_at_its_end_e": -0.59, "reaction_energy_eV": {"r²SCAN+rVV10": -3.94, "rev-vdW-DF2": -3.44, "optB88-vdW": -3.31, "spread": "0.63 eV (16%)"}, "vibrations": "calculated", "log10_prefactor_per_second_at_250_C": 13.0, "notes_on_the_results": {"doubts": ["An approximate top stands in for its transition state, so its rate is rough.", "On its path the molecule comes near its periodic image, so the values include that contact."]}}, "other_reactions": [{"equation": "Ru(EtCp)₂ → Ru(EtCp)* + EtCp*", "no_result": "DFT followed it, but its top, its product or its rate was unsound, so its values are left out. As calculated it wasn't clearly faster than those that are given, though it might be."}], "notes_on_the_results": {"doubts": ["The bound molecule comes within 2.3 Å of its periodic image, so its energy includes that contact.", "The bound molecule has a bond far longer than in the gas (Ru–C, by 114%), so it's only loosely called whole. Its binding, and the barriers that count from it, are those of a molecule that has already opened or partly come apart."]}}, "chlorinated HfO₂": {"whole_molecule": {"held_by": "no bond or hydrogen bond, going by distances", "shortest_distances_Å": {"its C to the face's Cl": 3.13}, "bader_charge_of_the_bound_molecule_e": 0.01, "binding_energy_eV": {"r²SCAN+rVV10": -0.72, "rev-vdW-DF2": -0.63, "optB88-vdW": -0.88, "HSE06-D3(BJ)": -0.86, "spread": "0.25 eV (35%)"}, "vibrations": "calculated", "desorption": {"log10_prefactor_per_second_at_250_C": 17.4, "log10_rate_constant_per_second": {"r²SCAN+rVV10": [10.2, 11.6, 12.5], "rev-vdW-DF2": [11.2, 12.4, "at once"], "optB88-vdW": [8.3, 10.1, 11.2], "HSE06-D3(BJ)": [8.5, 10.2, 11.4], "spread": [2.9, 2.3, null]}}}, "reactions": "None was found, of the sorts that are searched."}}, "inhibitor_on_the_clean_surfaces": {"Ru(0001)": {"cell": "1.01 nm², 64 atoms before the gas, 3×3 k-points and 510 eV", "whole_molecule": {"held_by": "2 bonds between its S and the face's Ru", "shortest_distances_Å": {"its S to the face's Ru": 2.3}, "bader_charge_of_the_bound_molecule_e": -0.01, "binding_energy_eV": {"r²SCAN+rVV10": -2.08, "rev-vdW-DF2": -1.77, "optB88-vdW": -1.71, "spread": "0.37 eV (18%)"}, "vibrations": "calculated", "desorption": {"log10_prefactor_per_second_at_250_C": 18.3, "log10_rate_constant_per_second": {"r²SCAN+rVV10": [-5.8, -1.2, 1.9], "rev-vdW-DF2": [-2.1, 1.8, 4.5], "optB88-vdW": [-1.4, 2.4, 4.9], "spread": [4.4, 3.6, 3.0]}}}, "fastest_reaction_by_r²SCAN+rVV10_at_250_C": {"equation": "BuSH → SBu* + H*, by S–H scission", "sort": "scission of its S–H bond", "lengths_at_its_top_Å": {"S–H, parting": 1.4}, "bader_charge_of_the_gas's_atoms_at_its_end_e": -0.54, "reaction_energy_eV": {"r²SCAN+rVV10": -3.55, "rev-vdW-DF2": -3.14, "optB88-vdW": -3.02, "spread": "0.53 eV (15%)"}, "vibrations": "calculated", "log10_prefactor_per_second_at_250_C": 12.3}, "other_reactions": [{"equation": "BuSH → C₄H₉S* + H*, by C–H scission", "doubts": ["Some of these results are doubtful; see the notes after them."], "r²SCAN+rVV10": {"reaction_energy_eV": -2.51}, "notes_on_the_results": {"doubts": ["Its reaction energy is that of a lower form of the product, to which no way was calculated."]}}]}, "chlorinated HfO₂": {"whole_molecule": {"held_by": "1 hydrogen bond between its H and the face's Cl", "shortest_distances_Å": {"its H to the face's Cl": 2.56}, "bader_charge_of_the_bound_molecule_e": 0.03, "binding_energy_eV": {"r²SCAN+rVV10": -0.53, "rev-vdW-DF2": -0.48, "optB88-vdW": -0.64, "HSE06-D3(BJ)": -0.65, "ωB97M-V": -0.6, "spread": "0.17 eV (32%)"}, "vibrations": "calculated", "desorption": {"log10_prefactor_per_second_at_250_C": 16.9, "log10_rate_constant_per_second": {"r²SCAN+rVV10": [11.9, 12.9, "at once"], "rev-vdW-DF2": [12.5, "at once", "at once"], "optB88-vdW": [10.5, 11.8, 12.6], "HSE06-D3(BJ)": [10.5, 11.7, 12.5], "ωB97M-V": [11.1, 12.2, 12.9], "spread": [2.0, null, null]}}}, "fastest_reaction_by_r²SCAN+rVV10_at_250_C": {"equation": "Cl* + BuSH → SBu* + HCl", "sort": "condensation of its S–H with the face's Cl", "lengths_at_its_top_Å": {"H–S, parting": 1.46, "H–Cl, forming": 1.71, "S–Hf, forming": 2.82}, "reaction_energy_with_the_by_product_in_the_gas_eV": {"r²SCAN+rVV10": 0.51, "rev-vdW-DF2": 0.46, "optB88-vdW": 0.39, "HSE06-D3(BJ)": 0.36, "ωB97M-V": 0.48, "spread": "0.15 eV (29%)"}, "desorption_barrier_of_the_by_product_eV": {"r²SCAN+rVV10": 0.37, "rev-vdW-DF2": 0.34, "optB88-vdW": 0.38, "HSE06-D3(BJ)": 0.39, "ωB97M-V": 0.31, "spread": "0.08 eV (22%)"}, "vibrations": "calculated", "log10_prefactor_per_second_at_250_C": 11.1}}}, "inhibitor_layers": {"Ru(0001)": {"form": "a layer of C₄H₉S from BuSH, held by S–Ru bonds (BuSH → C₄H₉S* + ½ H₂)", "molecules_in_the_cell": 9, "molecules_per_nm2": 5.7, "height_Å": 7.7, "bonds_to_the_face": {"S–Ru": {"for_each_molecule": 2.8, "mean_Å": 2.37}}, "share_of_the_face_hidden_from_above": 0.99, "widest_opening_from_above_Å": 0.2, "widest_opening_with_one_missing_Å": 2.3, "energy_of_adding_the_first_eV": {"r²SCAN+rVV10": -2.93, "rev-vdW-DF2": -2.64, "optB88-vdW": -2.6, "spread": "0.33 eV (11%)"}, "loss_by_heat": {"equation": "C₄H₉S* → C₄H₉* + S*", "doubts": ["Some of these results are doubtful; see the notes after them."], "reaction_energy_eV": {"r²SCAN+rVV10": 0.16, "rev-vdW-DF2": 0.11, "optB88-vdW": 0.09, "spread": "0.07 eV (44%)"}, "vibrations": "calculated and estimated", "log10_rate_of_crossing_its_top_per_molecule_per_second": {"r²SCAN+rVV10": [4.7, 6.3, 7.4], "rev-vdW-DF2": [5.4, 6.8, 7.8], "optB88-vdW": [5.0, 6.5, 7.6], "spread": [0.7, 0.5, 0.4]}, "notes_on_the_results": {"doubts": ["By r²SCAN+rVV10 at 250 °C its product mostly falls back, so its rate of crossing is an upper limit on its decomposing by this path.", "In C₄H₉S* → C₄H₉* + S* nothing was followed to the gas. Its products were reached by no joined path, and may still lie far above their lowest places. So the molecule may decompose nearly as fast as it crosses that top.", "Its reaction energy is that of a lower form of the product, to which no way was calculated.", "The layer is crowded, in that its weakest molecule gains 1.0 eV less than a lone one in r²SCAN+rVV10. Any one molecule's loss can relieve that, so a fast loss may only thin the layer.", "Some states of C₄H₉S* → C₄H₈ + SH* were found at another of the layer's molecules than its first path, so the atoms that are listed for those may be a bystander's."]}}, "loss_by_H₂": {"equation": "C₄H₉S* + H₂ → BuSH + H*", "doubts": ["Some of these results are doubtful; see the notes after them."], "note": "In r²SCAN+rVV10 its top is crossed far faster than this, and the rate is set by the escape of what leaves.", "reaction_energy_with_the_by_product_adsorbed_eV": {"r²SCAN+rVV10": 0.46, "rev-vdW-DF2": 0.58, "optB88-vdW": 0.65, "spread": "0.19 eV (41%)"}, "reaction_energy_with_the_by_product_in_the_gas_eV": {"r²SCAN+rVV10": 1.57, "rev-vdW-DF2": 1.49, "optB88-vdW": 1.74, "spread": "0.25 eV (16%)"}, "vibrations": "calculated", "log10_rate_per_molecule_per_second": {"r²SCAN+rVV10": [-9.5, -5.2, -2.9], "rev-vdW-DF2": [-7.8, -4.5, -2.4], "optB88-vdW": [-10.8, -6.9, -4.3], "spread": [3.0, 2.4, 1.9]}, "notes_on_the_results": {"doubts": ["Another proposed path, which might be lower, came to nothing in DFT.", "A stretch of its way has no located saddle, and a higher one may lie there.", "Its saddle is very loose, or another motion's.", "This is of H₂'s binding. No bound state of the whole molecule was found.", "The layer is crowded, in that its weakest molecule gains 1.0 eV less than a lone one in r²SCAN+rVV10. Any one molecule's loss can relieve that, so a fast loss may only thin the layer."]}}}, "chlorinated HfO₂": {"no_layer": "No layer was built, since by r²SCAN+rVV10 the whole molecule leaves within a second even at 100 °C, and no reaction that was found would leave a lasting product within an hour at 1 kPa and up to 400 °C."}}, "precursor_on_a_full_layer": {"Ru(0001)": {"note": "These take the layer as given, though r²SCAN+rVV10 doesn't show it to stay at 150 or 250 or 350 °C.", "not_searched": ["The clean face's reaction Ru(EtCp)₂ → Ru(EtCp)* + EtCp* wasn't searched here."], "whole_molecule": {"held_by": "no bond or hydrogen bond, going by distances", "shortest_distances_Å": {"its H to an inhibitor's H": 2.16}, "height_of_its_Ru_above_the_undisturbed_layer's_highest_heavy_atom_Å": 3.6, "bader_charge_of_the_bound_molecule_e": 0.01, "binding_energy_eV": {"r²SCAN+rVV10": -0.57, "rev-vdW-DF2": -0.49, "optB88-vdW": -0.75, "spread": "0.26 eV (46%)"}, "vibrations": "estimated", "desorption": {"log10_rate_constant_per_second": {"r²SCAN+rVV10": [12.7, "at once", "at once"], "rev-vdW-DF2": ["at once", "at once", "at once"], "optB88-vdW": [10.7, 12.1, 13.1]}}}}}, "comparison": {"about": "These are calculated steps on ideal slabs, and no forecast of whether or where a film grows, even where the methods agree. A rule that we built on such steps called 22 of 50 published cases of selective deposition rightly (44%), where always saying “no selectivity” gets 25. What follows comes from the same states as the rates above. The precursor's uptake is how often an empty site gains it for at least a second. Where the bound molecule stays that long, every collision is assumed to count, less any that a calculated saddle before that state turns back. Otherwise it's the collisions times the chance of its likeliest reaction that leaves its central atom there. It has a range where a product can fall back or carry that atom off, or where the whole molecule, if it ignored its neighbours, would fill most sites but leaves within a second, as the further step that uses that state up takes a second or no time. Where r²SCAN+rVV10 has a by-product leave within that second, its calculated exit is the further step, and gives no range. By our own criterion the inhibitor stays where a lone molecule takes the layer's form within 100 s at 100 Pa, and then can't return to the gas within a second. A form that loses an H to a metal, or an acidic one to a bare metallic nitride's N or a metal's adsorbed O (whose hop to the metal is assumed), stays instead unless it's over 0.2 eV uphill in free energy, with that H adsorbed or gone as H₂ at 0.1 Pa, and always where we lack the H's energy. The layer is then taken to be complete, unless heat removes one of its molecules, or takes one over the top of a scission on a metal (other than a β hydrogen's), within a second, which may only thin it, and the precursor then has no rate. Nor has it where a form that wouldn't last crosses such a top, or loses one of two fragments other than H, sooner than it returns to the gas. Otherwise, where no form stays the surface is taken to be clean, though a few molecules may still break there, and where only another form does, whose layer wasn't calculated, the precursor has no rate. A layer is full by our own cut-off on what a further molecule gains, and a missing molecule's site is as it was before the inhibitor came. Further bonds, cross-links and reactions of a molecule's leftover ligands are left out, and only a few sorts of loss were searched. A form that has given off a by-product is assumed not to return, though on a hydroxylated oxide it might, by taking a neighbouring OH's proton.", "the_inhibitor's_fate": {"Ru(0001)": {"r²SCAN+rVV10": ["thins or decomposes", "thins or decomposes", "thins or decomposes"], "rev-vdW-DF2": ["thins or decomposes", "thins or decomposes", "thins or decomposes"], "optB88-vdW": ["thins or decomposes", "thins or decomposes", "thins or decomposes"]}, "chlorinated HfO₂": {"r²SCAN+rVV10": ["reacts too slowly to stay", "reacts too slowly to stay", "reacts too slowly to stay"], "rev-vdW-DF2": ["reacts too slowly to stay", "reacts too slowly to stay", "reacts too slowly to stay"], "optB88-vdW": ["reacts too slowly to stay", "reacts too slowly to stay", "reacts too slowly to stay"], "HSE06-D3(BJ)": ["reacts too slowly to stay", "reacts too slowly to stay", "reacts too slowly to stay"], "ωB97M-V": ["reacts too slowly to stay", "reacts too slowly to stay", "reacts too slowly to stay"]}}, "at_250_C": {"the inhibitor": "By r²SCAN+rVV10, on Ru(0001) the inhibitor thins or decomposes, and on chlorinated HfO₂ it reacts too slowly to stay. On Ru(0001) heat breaks up a better-held molecule of the layer in very roughly 10^-6 s (C₄H₉S* → C₄H₉* + S*, +0.2 eV), though its fragments may rejoin. What that leaves can differ from the calculated gap.", "without the inhibitor": "By r²SCAN+rVV10, on Ru(0001) the precursor binds by 3.2 eV and stays, and is assumed to be taken up at every collision, which is an upper limit, as any barrier on its way in is left out. On Ru(0001) its bound state already has a bond far longer than in the gas, and so is partly reacted. On chlorinated HfO₂ the precursor soon desorbs, and has no reaction, as far as our few DFT runs show, that leaves its central atom there."}}, "run_times": {"about": "Measured hours of all the calculations that this pair draws on, most of which other records share. A card is a GPU.", "programs": ["dft", "dft", "PET-MAD-S 1.6.0", "dft-python", "simple-dftd3 1.7"], "r²SCAN+rVV10": {"core_hours": 2541.86, "card_hours": 0.26}, "rev-vdW-DF2": {"core_hours": 218.61}, "optB88-vdW": {"core_hours": 269.02}, "HSE06-D3(BJ)": {"core_hours": 27.74}, "ωB97M-V": {"core_hours": 90.41}, "searches, and other runs": {"core_hours": 796.04, "card_hours": 0.19}}}